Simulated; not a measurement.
{"property": "capture of carriers at a defect's level", "host": "zinc-blende GaAs", "formula": "GaAs", "space_group": "F-43m", "defect": "an interstitial Ru", "symbol": "Ru_i", "level": "(+2/+1)", "series": ["Capture at the levels of Ru_i in zinc-blende GaAs", "Capture at the (+2/+1) level of Ru_i in zinc-blende GaAs, alone and with a neighbouring defect", "Capture at the (+2/+1) level of interstitials in zinc-blende GaAs", "Capture at the (+2/+1) level of interstitial Ru, in several hosts"], "method": "Every value is calculated by DFT, and not measured, in our plane-wave PAW DFT code. Each is under its method's name: the screened hybrid HSE06; DD-r²SCAN, which is r²SCAN with a share of 1/ε∞ = 0.086 of unscreened exact exchange; the middle-range hybrid HISS; or plain r²SCAN, whose gap is too narrow. The cell has 216 sites, on r²SCAN's lattice, with one mean-value k-point and smooth cutoffs centred on 360 eV (HSE06 and HISS) and 450 eV (DD-r²SCAN and r²SCAN). The defect's runs and the band edges take large frozen cores for As. Each charge's start came from a search of many sites, shapes and spins in r²SCAN and HSE06. HSE06 relaxed those starts. To find two states that a downhill path joins, one charge's structure is then given the other charge and relaxed. Each method relaxed both states at those spins, and followed each along the line through the minima, with closed shells kept unpolarised. Lower electronic states were searched for at both minima's structures, and not at the other points. The points take a looser SCF tolerance than the default, which moved a test's energy by under 0.2 meV. Where the carrier leaves its orbital on the defect, the difference of the two curves is extended as a straight line. Levels have Kumagai and Oba's correction (Phys. Rev. B 89, 195205), and count from that method's own band edges. The ions beyond the cell are added, as a second vibration that a point charge displaces, to the relaxation energies, Huang–Rhys factors, light, barriers and cross-sections. Cross-sections follow Alkauskas, Yan and Van de Walle (Phys. Rev. B 90, 075202), on each method's anharmonic curves. All take HSE06's electron–phonon coupling with the bands within 26 meV of the edge, uncorrected for the cell's charge, and a point charge's Sommerfeld factor at HSE06's harmonic mean mass. That analysis is by our own code. There is no spin–orbit coupling, dispersion term, vibrational entropy or narrowing of the gap by vibrations.", "lab_check": {"result": "This kind missed most of the marks that were set before it was compared with measurements. Only its levels passed. The figures are HSE06's, mostly for Si, Ge and GaN, and no gate oxide or silicon nitride was checked.", "levels": "Passed in HSE06 and DD-r²SCAN, and missed in the other two. 55 of 57 were found, and missed by 0.13 eV on average (10% of the gap), and by up to 0.67. DD-r²SCAN's missed by 0.13, HISS's by 0.18 and r²SCAN's by 0.28. Differences within a host missed by 0.14 eV, which is 90% of their mean size, though those over 0.2 eV had the right sign in 93% of pairs. The only three in oxides (Ga₂O₃ and ZnO) were all about 0.4 eV too shallow (34 to 71% of their depth). HSE06's gaps of GaN and AlN are 8% too narrow, and the other hybrids' 5 to 16% too wide. Oxides' gaps may be further off.", "relaxation_energies": "Missed. 20 were too large by 0.17 eV on average (53% of the measured mean), as an offset and not a factor, and the other hybrids' were larger still. In GaN about 0.07 eV of that comes from how the measured ones are defined. Changes within a host were good to 28%, and those over 0.1 eV had the right sign in 96% of pairs. Ten phonon energies were 37% too low, largely as they leave out the ions beyond the cell.", "light": "Missed. All 16 energies were too low, by 0.45 eV on average (17%; DD-r²SCAN's missed by 12% and HISS's by 11%) and by up to 1.3 in ZnO, though changes over 0.2 eV within a host all had the right sign. Ten widths in GaN were within 11% on average, but their order was unreliable.", "cross_sections": "Missed badly. 30 of 44 got a value. The 16 that release under three times their relaxation energy were off by a median factor of 10, and by up to 10⁵. The other 14 were off by a median factor of about 6,000, and by up to 10¹⁰ or more, nearly all too low, as were all 7 at attractive centres.", "barriers": "Missed. The cross-sections' own had a value for only 11, which missed by 0.02 eV on average, or as much as their size. Of the 16 classical barriers on the curves, 8 were under 0.1 eV, and the rest were 0.12 to 2.3 eV. So a high barrier or a small cross-section here doesn't show that the real capture is slow."}, "known_error": "A random sample, of 69 levels of 25 defects, was repeated in HSE06 in a cell about twice as large, at one k-point. In gaps over 2 eV the levels moved by 0.3% of the gap on average, the relaxation energies by 1.5% of their mean and the barriers by 5% of theirs. In narrower gaps those were 1.3%, 7% and 27%, the last mostly in a few cases. Cross-sections typically moved under twofold, but at worst by over 10⁵ (in Ge). By the later, fuller set of those repeats, about one in nine distances between the minima, and one in seven Huang–Rhys factors, moved by 10% or more. Searching 26 crossings in all coordinates changed their barriers by about 20% of their mean, and lowered 5 by over 0.1 eV. In a small cell, VASP's HSE06 repeated 172 sums of the two relaxation energies to 0.3% of their mean in the wider gaps, and to 0.5% in the narrower. In one more it ended in another electronic state, and was 55% higher. A barrier that rests on an extended curve is rough. Searching 47 defects again, with three times the random moves, found a state that was over 0.1 eV lower at 5 of their 154 stable charges (3%), all in oxides.", "definitions": "Q is the mass-weighted distance along the straight line from the higher charge's minimum (x = 0) to the lower's (x = 1). A charge's relaxation energy is its energy at the other's structure above its own minimum. Its phonon energy is from the cell's curvature along Q about that minimum, and its Huang–Rhys factor counts the phonons in its relaxation. A barrier on the curves is the least classical energy at which the two states meet, with the carrier at its band's edge. Tunnelling or a crossing off the line can make a real activation energy far lower, and a repulsive centre's field adds to it. Marcus's is (released − λ)²/4λ, for the mean relaxation energy λ, where the two are within twofold. A capture is inverted if it releases more than the final charge's relaxation energy. Light's energies are vertical ones, between the level and that band's edge. They're given where they lie in the gap and both charges keep the carrier on the defect, and don't show that it glows. A width is at half height, for a Gaussian. It takes one vibration along the line for all those in the cell, and so is narrower than they would give wherever soft and stiff ones both take part. A cross-section is for direct capture by many phonons alone, into one final structure, and is the coefficient over √(3kT/m), with the density-of-states mass. It leaves out capture through excited or hydrogen-like states, other vibrations, Auger capture and light, so a real one can be far larger. The carrier is taken to be in its band, though many oxides trap holes by themselves. A host's atom between the sites, with an empty site beside it, has sometimes just swung aside by about 1 Å, with its bonds whole. A small v is a vacancy.", "notes_with_values_in_HSE06_unless_they_name_another_method": ["Some of these results are doubtful; see the notes after them."], "band_gap_eV": {"HSE06": 1.35, "DD-r²SCAN": 1.35, "HISS": 1.72, "r²SCAN": 0.96}, "level_above_valence_band_eV": {"HSE06": 0.24, "DD-r²SCAN": 0.22, "HISS": 0.24, "r²SCAN": 0.11}, "distance_between_the_minima_u½Å": {"HSE06": 3.04, "DD-r²SCAN": 2.95, "HISS": 2.88, "r²SCAN": 2.87}, "longest_move_of_an_atom_Å": {"HSE06": 0.14, "DD-r²SCAN": 0.14, "HISS": 0.14, "r²SCAN": 0.13}, "part_of_each_relaxation_energy_from_ions_beyond_the_cell_eV": 0.01, "states": [{"charge": 2, "net_spin_μB": 0, "structure_in_HSE06": "One Ru lies between the sites, with 4 Ga at 2.62 to 2.63 Å and 6 As at 2.78 Å.", "relaxation_energy_eV": {"HSE06": 0.2, "DD-r²SCAN": 0.19, "HISS": 0.22, "r²SCAN": 0.16}, "phonon_energy_meV": {"HSE06": 13, "DD-r²SCAN": 13, "HISS": 14, "r²SCAN": 13}, "Huang_Rhys_factor": {"HSE06": 14.0, "DD-r²SCAN": 14.0, "HISS": 15.0, "r²SCAN": 12.0}}, {"charge": 1, "net_spin_μB": 1, "structure_in_HSE06": "One Ru lies between the sites, with 4 Ga at 2.58 to 2.59 Å and 6 As at 2.77 to 2.93 Å.", "relaxation_energy_eV": {"HSE06": 0.18, "DD-r²SCAN": 0.17, "HISS": 0.2, "r²SCAN": 0.15}, "phonon_energy_meV": {"HSE06": 12, "DD-r²SCAN": 12, "HISS": 14, "r²SCAN": 12}, "Huang_Rhys_factor": {"HSE06": 14.0, "DD-r²SCAN": 13.0, "HISS": 14.0, "r²SCAN": 12.0}}], "electron_capture": {"reaction": "Ru_i(+2) + e⁻ → Ru_i(+1)", "centre": "attractive", "energy_released_eV": {"HSE06": 1.11, "DD-r²SCAN": 1.13, "HISS": 1.48, "r²SCAN": 0.85}, "barrier_rests_on_an_extended_curve_in": "HSE06, DD-r²SCAN, HISS and r²SCAN", "barrier_on_the_curves_eV": {"HSE06": 1.54, "DD-r²SCAN": 1.56, "HISS": "over 2.5", "r²SCAN": 0.95}, "Marcus's_barrier_eV": {"HSE06": 1.12, "DD-r²SCAN": 1.26, "HISS": 1.92, "r²SCAN": 0.78}, "emitted_light_eV": {"HSE06": 0.93, "DD-r²SCAN": 0.96, "HISS": 1.28, "r²SCAN": 0.7}, "its_width_at_0_K_eV": {"HSE06": 0.12, "HISS": 0.13}, "absorbed_light_that_frees_the_carrier_eV": {"HSE06": 1.31, "DD-r²SCAN": 1.32, "HISS": 1.7}, "doubts_on_the_cross_section": "In HSE06 the capture releases over three times its relaxation energy, where one vibration gives far too little, and other routes usually take over. An attractive centre often captures much faster through its hydrogen-like states.", "direct_multiphonon_cross_section_at_300_K_cm²": {"HSE06": "under 1e-24", "DD-r²SCAN": "under 1e-24", "HISS": "under 1e-24", "r²SCAN": "under 1e-24"}, "in_HSE06": {"coupling_eV_per_u½Å": 0.01, "coupling_taken_at": "Ru_i(+1)", "Sommerfeld_factor_at_300_K": 5.9}}, "hole_capture": {"reaction": "Ru_i(+1) + h⁺ → Ru_i(+2)", "centre": "repulsive", "energy_released_eV": {"HSE06": 0.24, "DD-r²SCAN": 0.22, "HISS": 0.24, "r²SCAN": 0.11}, "barrier_on_the_curves_eV": {"HSE06": 0.0, "DD-r²SCAN": 0.0, "HISS": 0.0, "r²SCAN": 0.0}, "Marcus's_barrier_eV": {"HSE06": 0.0, "DD-r²SCAN": 0.0, "HISS": 0.0, "r²SCAN": 0.0}, "absorbed_light_that_frees_the_carrier_eV": {"HSE06": 0.42, "DD-r²SCAN": 0.39, "HISS": 0.44, "r²SCAN": 0.25}, "doubts_on_the_cross_section": "The coupling along the line is very weak, as it is where symmetry forbids it, so other vibrations, or a band just past the edge, may carry the capture.", "direct_multiphonon_cross_section_at_300_K_cm²": {"HSE06": 8e-19, "DD-r²SCAN": 7.7e-19, "HISS": 6.6e-19, "r²SCAN": 4.1e-19}, "its_range_among_the_hybrids_in_decades": 0.1, "in_HSE06": {"coupling_eV_per_u½Å": 0.0002, "coupling_taken_at": "Ru_i(+2)", "Sommerfeld_factor_at_300_K": 0.13, "coefficient_at_300_K_cm³_per_s": 1.2e-11, "cross_section_cm²": {"150 K": 6.3e-19, "450 K": 8e-19}, "its_activation_energy_near_300_K_eV": 0.0}}, "agreement_between_methods": {"the_level_lies": {"in the gap's lower half": "HSE06, DD-r²SCAN, HISS and r²SCAN"}, "the_lower_barrier_on_the_curves_is": {"the hole's": "HSE06, DD-r²SCAN, HISS and r²SCAN"}, "the_electron's_capture_is": {"inverted": "HSE06, DD-r²SCAN, HISS and r²SCAN"}, "the_hole's_capture_is": {"inverted": "HSE06, DD-r²SCAN and HISS", "not inverted": "r²SCAN"}, "range_of_λ_among_the_hybrids_as_percent_of_its_mean": 17}, "atoms_in_HSE06": {"orbital_that_takes_the_carrier": "By Löwdin's projections at x = 0.5 and one k-point, which can make like atoms differ, it has 50% on Ru1 (mostly d), 6% on As2 (mostly p) and 6% on As4 (mostly p), and 4% on the half of the atoms that is furthest from the defect.", "bonds_and_near_distances_that_change_most_Å_from_+2_to_+1": ["As4–Ru1 2.784 → 2.927", "As2–Ru1 2.779 → 2.920", "Ga7–As4 2.501 → 2.454", "Ga5–As2 2.500 → 2.454", "Ga6–As2 2.500 → 2.454", "Ga2–Ru1 2.632 → 2.586"], "columns": "atom | place at x = 0, in Å from the defect's middle | move to x = 1, in Å | moments at x = 0 and 1, in μB | Bader charges likewise", "nearest_atoms": ["Ru1 | 0.00 0.00 0.00 | 0.00 0.00 0.00 | 0.00 0.76 | 0.04 -0.04", "Ga1 | -1.51 1.51 -1.51 | 0.06 -0.06 -0.04 | 0.00 0.01 | 0.81 0.81", "Ga2 | 1.52 -1.52 -1.52 | -0.06 0.06 -0.04 | 0.00 0.01 | 0.82 0.81", "Ga3 | 1.52 1.52 1.52 | -0.06 -0.06 0.04 | 0.00 0.01 | 0.82 0.81", "Ga4 | -1.52 -1.52 1.52 | 0.06 0.06 0.04 | 0.00 0.01 | 0.82 0.81", "As1 | -2.78 -0.01 0.01 | 0.01 0.00 0.00 | 0.00 -0.01 | -0.79 -0.80", "As2 | 0.01 -0.01 -2.78 | 0.00 0.00 -0.14 | 0.00 0.04 | -0.79 -0.79", "As3 | 0.01 2.78 0.01 | 0.00 -0.01 0.00 | 0.00 -0.01 | -0.79 -0.80", "As4 | 0.00 0.00 2.78 | 0.00 0.00 0.14 | 0.00 0.04 | -0.79 -0.80", "As5 | 0.00 -2.78 0.00 | 0.00 0.01 0.00 | 0.00 -0.01 | -0.79 -0.81", "As6 | 2.78 0.00 0.00 | -0.01 0.00 0.00 | 0.00 -0.01 | -0.79 -0.81", "Ga5 | -1.44 -1.44 -4.23 | 0.00 0.00 -0.07 | 0.00 0.01 | 0.82 0.82", "Ga6 | 1.44 1.44 -4.23 | 0.00 0.00 -0.07 | 0.00 0.01 | 0.82 0.82", "Ga7 | -1.44 1.44 4.24 | 0.00 0.00 0.07 | 0.00 0.01 | 0.82 0.82"]}, "curves_in_HSE06": {"columns": "x | Q in u½Å | the cell's energy in eV above its own minimum, of Ru_i(+2) | of Ru_i(+1). Brackets mark a point that the curve leaves out, as one charge's electrons are changing their state there or before it, and a dash one that wasn't obtained.", "points": ["-3.39 | -10.31 | 2.645 | –", "-2.57 | -7.83 | 1.428 | –", "-1.74 | -5.28 | 0.617 | –", "-0.86 | -2.62 | 0.145 | (0.353)", "0.00 | 0.00 | 0.000 | 0.165", "0.25 | 0.76 | 0.012 | 0.093", "0.50 | 1.52 | 0.047 | 0.042", "0.75 | 2.28 | 0.104 | 0.010", "1.00 | 3.04 | 0.184 | 0.000", "1.92 | 5.83 | 0.658 | 0.142", "2.88 | 8.76 | (1.424) | 0.604", "3.85 | 11.71 | (2.321) | 1.400", "4.88 | 14.84 | – | 2.589"]}, "host_crystal": {"primitive_cell_Å": ["2.8340 -2.8341 0.0000", "-2.8340 0.0000 -2.8340", "2.8340 2.8341 0.0000"], "supercell_matrix": [[3, 6, 3], [3, 0, 3], [3, 0, -3]], "nearest_image_Å": 17, "means_over_directions_in_r²SCAN": {"optical_permittivity": 11.67, "static_permittivity": 13.6, "mean_longitudinal_optical_phonon_meV": 36}, "masses_of_one_band_and_valley_in_HSE06": {"electron": {"density_of_states": 0.061, "harmonic_mean": 0.061}, "hole": {"density_of_states": 0.58, "harmonic_mean": 0.13}}}, "notes_on_the_results": {"notes_with_values_in_HSE06_unless_they_name_another_method": ["In DD-r²SCAN and r²SCAN the carrier changes its orbital on the defect between the minima. The curves keep to one orbital, so barriers beyond that change are less sure.", "In this host bonds that should be equal can come out slightly unequal. "]}, "run_times": ["HSE06 relaxation and search for lower electronic states in our DFT code, 3 runs (217 atoms): 47 to 59 s each on one H100.", "HSE06 in our DFT code: both charges' relaxations, the points of both curves, and the searches for lower electronic states (217 atoms): 397 s on one H100.", "HSE06 relaxation of the perfect supercell, and band edges in the primitive cell, in our DFT code (216 atoms): 17 s on one H200.", "HSE06 electron–phonon couplings with the band edges in our DFT code (217 atoms): 260 s on one H100.", "DD-r²SCAN in our DFT code: both charges' relaxations, the points of both curves, and the searches for lower electronic states (217 atoms): 521 s on one H100.", "DD-r²SCAN relaxation of the perfect supercell, and band edges in the primitive cell, in our DFT code (216 atoms): 23 s on one H100.", "HISS in our DFT code: both charges' relaxations, the points of both curves, and the searches for lower electronic states (217 atoms): 587 s on one H100.", "HISS relaxation of the perfect supercell, and band edges in the primitive cell, in our DFT code (216 atoms): 28 s on one H200.", "r²SCAN in our DFT code: both charges' relaxations, the points of both curves, and the searches for lower electronic states (217 atoms): 2,834 s on 32 vCPUs (AMD EPYC 9755).", "r²SCAN relaxation of the perfect supercell, and band edges in the primitive cell, in our DFT code (216 atoms): 41 s on 32 vCPUs (AMD EPYC)."]}